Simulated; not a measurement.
{"material": "amorphous Si₀.₉La₀.₁O₁.₄₂N₀.₃₅ on 4H-SiC", "family": "amorphous insulators on GaN and silicon carbide", "design": {"channel": "4H-SiC", "host": "Si", "guest": "La", "share": 0.1, "nitrogen": 0.2}, "what": "one cell of amorphous Si₀.₉La₀.₁O₁.₄₂N₀.₃₅", "formula": "La4N14O57Si36", "method": "Quenched from the melt with the learned potential PET-MAD, which also gave the vibrations, and relaxed with its cell in r²SCAN (our DFT code). The gap with vibrations is from one snapshot, so its difference from the gap at rest is noisy. A gap is at Γ. It passes over one filled level for every 20 anions, and up to as many empty ones that are spread over fewer than ten atoms. The optical permittivity is from r²SCAN in VASP.", "check_against_measurements": {"summary": "Barriers for holes were compared with 18 photoemission values from three groups, mostly of simple oxides on GaN. A change of insulator within one group's values was 0.63 eV off, against 1.03 eV for predicting no change, but among the metal oxides alone it was hardly better than predicting no change. Barriers for electrons failed the same check (1.6 eV off, no better than no change), and oxynitrides, the interface's own dipole and the other properties are unchecked.", "properties": {"barrier for holes": {"bar": "missed, with an error in a change of 0.63 eV, where 0.5 was allowed and predicting no change gives 1.03", "least_change_taken_as_resolved": "0.65 eV"}}, "failed": {"barrier for electrons": "an error in a change of 1.63 eV, against a bar of 0.50 and 1.60 for predicting no change"}}, "known_limit": "Against 12 measured cases on GaN and SiC, ten of this method's conduction edges were within about 0.8 eV, as often high as low. MgO's was about 3 eV too low, and that of an oxide of Al and Ti 1.5 eV too high. So a change in the barrier for electrons between insulators was no better than predicting none.", "caveats": ["By our own rule, a cell is partly crystallised if its cations' strongest Bragg peak is over half a perfect crystal's. Glassy ones have 0.15 to 0.4 of it, and some lie between.", "The hybrid's gaps of these glasses can miss those of real films by about 2 eV either way. Silica's is 9.9 eV against a measured 8.9 (Afanas'ev and Stesmans, 2000), and MgO's barriers on GaN are 2.3 eV for holes and 0.1 for electrons, against a measured 1.2 and 2.8 (Supardan and colleagues, 2019)."], "quench_ps": 13.8, "partly_crystallised": false, "density_g_cm3": 2.827, "optical_permittivity_zz": 2.618, "gap_ev": {"r2scan": 4.4, "hse06": 5.41, "dielectric_dependent_pbe0": 7.415, "dielectric_dependent_pbe0_with_vibrations": 7.312}, "cations": {"La": {"anions_around": 6.75, "median_bond_angstrom": 2.478}, "Si": {"anions_around": 3.972, "median_bond_angstrom": 1.642}}, "largest_force_left_ev_angstrom": 0.047, "structure_from_learned_potential": {"lattice_angstrom": [[11.623, 0.0, 0.0], [0.0, 11.623, 0.0], [0.0, 0.0, 11.623]], "sites_fractional": [["O", 0.1399, 0.6538, 0.1527], ["O", 0.0147, 0.1275, 0.8789], ["O", 0.8115, 0.8398, 0.8125], ["Si", 0.4213, 0.423, 0.448], ["O", 0.5356, 0.3654, 0.7164], ["Si", 0.4168, 0.5474, 0.9968], ["Si", 0.5535, 0.3649, 0.8562], ["O", 0.1148, 0.8639, 0.2349], ["Si", 0.3856, 0.9101, 0.0637], ["O", 0.3257, 0.5236, 0.102], ["O", 0.7123, 0.4928, 0.6495], ["O", 0.7019, 0.2702, 0.5768], ["N", 0.173, 0.0523, 0.7189], ["N", 0.3179, 0.7781, 0.2953], ["O", 0.3884, 0.5305, 0.3602], ["Si", 0.7074, 0.5548, 0.7823], ["Si", 0.4927, 0.9104, 0.7169], ["Si", 0.3734, 0.9313, 0.3111], ["O", 0.9465, 0.0094, 0.2701], ["Si", 0.5956, 0.739, 0.0709], ["O", 0.9867, 0.548, 0.3739], ["Si", 0.2837, 0.1867, 0.4238], ["Si", 0.6063, 0.2385, 0.4763], ["Si", 0.0755, 0.4096, 0.9703], ["O", 0.6572, 0.4558, 0.8706], ["N", 0.5583, 0.3808, 0.4794], ["O", 0.4993, 0.8362, 0.0957], ["O", 0.4501, 0.7225, 0.4732], ["Si", 0.3217, 0.7121, 0.7955], ["O", 0.8851, 0.8185, 0.5948], ["N", 0.9333, 0.2439, 0.3141], ["O", 0.7668, 0.1157, 0.1893], ["La", 0.3831, 0.2075, 0.0219], ["O", 0.9666, 0.1533, 0.0978], ["N", 0.2584, 0.1687, 0.5672], ["O", 0.6928, 0.7342, 0.1728], ["Si", 0.6812, 0.7954, 0.8293], ["N", 0.2679, 0.8186, 0.0588], ["Si", 0.0701, 0.3925, 0.6332], ["N", 0.0821, 0.2649, 0.7056], ["O", 0.9915, 0.7033, 0.752], ["La", 0.8643, 0.4467, 0.2274], ["N", 0.6406, 0.6778, 0.7653], ["N", 0.2011, 0.438, 0.6941], ["O", 0.1881, 0.4602, 0.2988], ["Si", 0.6564, 0.2047, 0.2141], ["Si", 0.2127, 0.7692, 0.1873], ["Si", 0.9034, 0.1373, 0.2218], ["La", 0.8605, 0.66, 0.4922], ["O", 0.5515, 0.8804, 0.5939], ["O", 0.2928, 0.6551, 0.674], ["O", 0.3152, 0.2242, 0.7835], ["Si", 0.5485, 0.8226, 0.469], ["O", 0.6048, 0.919, 0.8013], ["Si", 0.9312, 0.1925, 0.9678], ["Si", 0.1063, 0.488, 0.408], ["O", 0.178, 0.5658, 0.5031], ["O", 0.5547, 0.2337, 0.8992], ["O", 0.3575, 0.981, 0.1819], ["O", 0.4489, 0.4199, 0.9405], ["O", 0.4181, 0.0284, 0.7105], ["O", 0.801, 0.165, 0.9377], ["O", 0.2053, 0.7728, 0.8382], ["O", 0.414, 0.8116, 0.7711], ["Si", 0.081, 0.0191, 0.8264], ["Si", 0.206, 0.3162, 0.7747], ["O", 0.5249, 0.1333, 0.532], ["O", 0.9607, 0.3313, 0.9616], ["N", 0.0537, 0.5475, 0.9233], ["O", 0.3564, 0.3067, 0.4064], ["O", 0.0224, 0.1389, 0.5193], ["Si", 0.0356, 0.6373, 0.0503], ["O", 0.7464, 0.5794, 0.3333], ["Si", 0.9891, 0.8827, 0.2844], ["Si", 0.6276, 0.3881, 0.6125], ["O", 0.5307, 0.6181, 0.0396], ["O", 0.3615, 0.6205, 0.8919], ["Si", 0.1182, 0.15, 0.6202], ["O", 0.4141, 0.0063, 0.9697], ["O", 0.1615, 0.1987, 0.3579], ["O", 0.3822, 0.4785, 0.5687], ["O", 0.1853, 0.3425, 0.9112], ["Si", 0.2378, 0.4304, 0.1705], ["O", 0.7024, 0.3336, 0.205], ["N", 0.6037, 0.1675, 0.3475], ["Si", 0.0362, 0.2365, 0.4138], ["N", 0.3581, 0.0679, 0.3778], ["Si", 0.41, 0.6686, 0.3499], ["O", 0.1121, 0.4233, 0.1037], ["O", 0.6703, 0.7975, 0.9697], ["O", 0.5596, 0.1617, 0.1216], ["O", 0.9976, 0.9299, 0.7645], ["O", 0.1446, 0.965, 0.9376], ["Si", 0.2653, 0.5369, 0.6109], ["Si", 0.3081, 0.1101, 0.6938], ["Si", 0.9708, 0.5751, 0.8011], ["Si", 0.5042, 0.0711, 0.4057], ["O", 0.0433, 0.7691, 0.9974], ["La", 0.6485, 0.0617, 0.967], ["O", 0.9222, 0.5947, 0.1112], ["O", 0.9813, 0.4898, 0.6848], ["O", 0.5263, 0.6649, 0.2742], ["O", 0.8374, 0.564, 0.8327], ["O", 0.6682, 0.7627, 0.4197], ["Si", 0.6622, 0.6819, 0.2987], ["Si", 0.1633, 0.8295, 0.9564], ["O", 0.303, 0.3105, 0.1605], ["N", 0.0649, 0.3671, 0.4874], ["Si", 0.9198, 0.823, 0.727], ["N", 0.5111, 0.9249, 0.3704], ["O", 0.9196, 0.7889, 0.3454]]}, "structure_after_r2scan": {"lattice_angstrom": [[11.806, -0.05, -0.205], [-0.05, 11.361, -0.033], [-0.205, -0.033, 11.718]], "sites_fractional": [["O", 0.141, 0.6531, 0.1461], ["O", 0.016, 0.1315, 0.8746], ["O", 0.8111, 0.8381, 0.8343], ["Si", 0.4193, 0.4209, 0.4512], ["O", 0.5346, 0.3653, 0.72], ["Si", 0.4184, 0.5481, 0.9986], ["Si", 0.5538, 0.3629, 0.8592], ["O", 0.1211, 0.8658, 0.2333], ["Si", 0.3863, 0.9099, 0.0665], ["O", 0.3299, 0.524, 0.1016], ["O", 0.706, 0.4984, 0.658], ["O", 0.7007, 0.2736, 0.583], ["N", 0.1676, 0.047, 0.7141], ["N", 0.3224, 0.7758, 0.2914], ["O", 0.3863, 0.5257, 0.3597], ["Si", 0.7076, 0.5523, 0.7929], ["Si", 0.4942, 0.9104, 0.7194], ["Si", 0.3766, 0.9287, 0.3089], ["O", 0.9451, 0.0058, 0.2589], ["Si", 0.5945, 0.7436, 0.0792], ["O", 0.991, 0.5502, 0.3653], ["Si", 0.2813, 0.1806, 0.4227], ["Si", 0.6072, 0.2402, 0.48], ["Si", 0.0774, 0.4087, 0.9639], ["O", 0.6634, 0.447, 0.8783], ["N", 0.5554, 0.3832, 0.4853], ["O", 0.4958, 0.8346, 0.1077], ["O", 0.4531, 0.719, 0.4728], ["Si", 0.3233, 0.7133, 0.7961], ["O", 0.8464, 0.8177, 0.6099], ["N", 0.9364, 0.2462, 0.3042], ["O", 0.764, 0.1175, 0.1862], ["La", 0.3843, 0.2067, 0.022], ["O", 0.9589, 0.1498, 0.0898], ["N", 0.2531, 0.1586, 0.5627], ["O", 0.6901, 0.7378, 0.1835], ["Si", 0.6795, 0.7984, 0.8448], ["N", 0.268, 0.8196, 0.0577], ["Si", 0.0694, 0.3929, 0.6248], ["N", 0.0805, 0.2622, 0.6955], ["O", 0.9808, 0.7059, 0.7455], ["La", 0.8632, 0.4533, 0.2213], ["N", 0.6361, 0.6746, 0.7905], ["N", 0.1987, 0.4394, 0.6886], ["O", 0.1882, 0.4609, 0.2932], ["Si", 0.6555, 0.2063, 0.219], ["Si", 0.2148, 0.7696, 0.1835], ["Si", 0.9017, 0.1368, 0.2132], ["La", 0.8728, 0.6635, 0.4978], ["O", 0.5499, 0.8791, 0.5985], ["O", 0.2953, 0.658, 0.6728], ["O", 0.3103, 0.2225, 0.7797], ["Si", 0.5501, 0.822, 0.4733], ["O", 0.6066, 0.923, 0.8046], ["Si", 0.9294, 0.1916, 0.9595], ["Si", 0.1092, 0.4895, 0.4005], ["O", 0.1807, 0.5695, 0.4974], ["O", 0.551, 0.229, 0.901], ["O", 0.3607, 0.9847, 0.182], ["O", 0.452, 0.42, 0.9405], ["O", 0.4142, 0.0263, 0.7087], ["O", 0.8008, 0.1632, 0.9258], ["O", 0.2085, 0.775, 0.8344], ["O", 0.419, 0.811, 0.7769], ["Si", 0.0775, 0.0202, 0.8207], ["Si", 0.2025, 0.3152, 0.7692], ["O", 0.527, 0.133, 0.5324], ["O", 0.9611, 0.3327, 0.9566], ["N", 0.0555, 0.5485, 0.9159], ["O", 0.3546, 0.302, 0.4093], ["O", 0.0217, 0.1336, 0.5075], ["Si", 0.0374, 0.6386, 0.0419], ["O", 0.7539, 0.5832, 0.3398], ["Si", 0.0039, 0.8878, 0.2912], ["Si", 0.624, 0.3905, 0.6191], ["O", 0.5333, 0.6188, 0.0426], ["O", 0.3603, 0.6205, 0.894], ["Si", 0.1151, 0.1443, 0.612], ["O", 0.4152, 0.0034, 0.9708], ["O", 0.1604, 0.1922, 0.3532], ["O", 0.3791, 0.4772, 0.5691], ["O", 0.1829, 0.3408, 0.9042], ["Si", 0.2403, 0.4301, 0.1679], ["O", 0.7012, 0.3382, 0.2108], ["N", 0.6051, 0.169, 0.3509], ["Si", 0.0386, 0.2343, 0.4049], ["N", 0.3592, 0.0638, 0.3794], ["Si", 0.4132, 0.665, 0.3487], ["O", 0.1181, 0.4232, 0.0957], ["O", 0.6641, 0.8143, 0.9837], ["O", 0.5589, 0.1633, 0.1247], ["O", 0.9859, 0.9351, 0.7594], ["O", 0.1461, 0.9686, 0.9309], ["Si", 0.2652, 0.538, 0.6077], ["Si", 0.3023, 0.1044, 0.6914], ["Si", 0.969, 0.5739, 0.7952], ["Si", 0.5045, 0.0713, 0.4065], ["O", 0.0473, 0.772, 0.9888], ["La", 0.6511, 0.0635, 0.974], ["O", 0.9252, 0.5986, 0.1005], ["O", 0.981, 0.4911, 0.6757], ["O", 0.5295, 0.6553, 0.28], ["O", 0.8409, 0.5568, 0.8312], ["O", 0.6683, 0.7624, 0.4277], ["Si", 0.6625, 0.6815, 0.3072], ["Si", 0.1665, 0.8309, 0.9516], ["O", 0.3032, 0.3073, 0.16], ["N", 0.0687, 0.3671, 0.4799], ["Si", 0.9025, 0.8257, 0.735], ["N", 0.5129, 0.923, 0.3721], ["O", 0.9529, 0.8024, 0.3767]]}, "run_times": ["r²SCAN and HSE06 on the channel's crystal in our DFT code (8 atoms): 8 s on 16 vCPUs (Intel Xeon).", "melt, quench and vibrations of the glass with PET-MAD, 6 runs (111 atoms): 949 to 2,438 s each on 4 vCPUs (AMD EPYC, Intel Xeon).", "r²SCAN relaxation of the glass in our DFT code, 6 runs (111 atoms): 104 to 341 s each on 16 vCPUs (AMD EPYC, Intel Xeon).", "levels of the glass in our DFT code, once with HSE06 and twice with dielectric-dependent PBE0, 6 runs (111 atoms): 205 to 1,278 s each on 16 vCPUs (AMD EPYC, Intel Xeon).", "melt and quench of the insulator on the channel with PET-MAD, 10 runs (287 atoms): 772 to 1,752 s each on 16 vCPUs (AMD EPYC, Intel Xeon).", "r²SCAN relaxation of the stack in our DFT code, 10 runs (383 atoms): 191 to 485 s each on 16 vCPUs (AMD EPYC, Intel Xeon)."]}